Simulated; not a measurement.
{"formula": "WIr2Al8", "space_group": "Immm", "property": "Mössbauer parameters", "of": {"nucleus": "193Ir"}, "method": {"name": "r²SCAN", "program": "dft", "known_error": "These runs use the DFT code's usual PAW data, as the ground state did."}, "notes": ["The hyperfine field rests on the calculated magnetic order, leaves out its orbital and dipolar parts, which can be as large, and isn't given as a value. It has hardly been tested at this nucleus, and may be several times off.", "Spin–orbit coupling is left out, which can move the gradients at and beside W and Ir. In our tests it moved some heavy elements' by next to nothing, and Bi's in Bi₂Se₃ by over half.", "The gradients are those of the magnetic state, whose order, uneven filling of the orbitals or slight distortion can give a site a gradient or an asymmetry that the structure's symmetry forbids.", "Where the asymmetry is near 1, the signs and Vzz's axis say little.", "The remaining notes are on the crystal's structure and ground state.", "The magnetic orders were compared without spin–orbit coupling, which is strong on W, and can change which is lowest.", "r²SCAN can give a metal moments that are too large, or that the real one lacks, and can choose the wrong order."], "caution": "The crystal's structure or ground state is in some doubt; see the notes after the results.", "values": {"sites": {"Ir": {"isomer_shift_mm_per_s": 0.41, "quadrupole_splitting_mm_per_s": 2.89, "Vzz_1e21_V_per_m2": 16.3, "asymmetry": 0.98, "contact_hyperfine_field_T": null}}}, "structure": {"cell": {"a": 4.047, "b": 7.413, "c": 11.056}, "sites": [["W", "2a", 0, 0, 0], ["Ir", "4i", 0, 0, 0.2999], ["Al", "4h", 0, 0.1896, 0.5], ["Al", "4j", 0.5, 0, 0.1507], ["Al", "8l", 0, 0.2802, 0.1595]], "relaxed_in": "r²SCAN", "starting_structure": "a calculated one from the Alexandria database"}, "ground_state": {"method": "r²SCAN", "program": "dft", "energy_above_hull_meV_per_atom": 17, "magnetic_order": "antiferromagnetic", "kind_of_order_is_decided_in_this_method": false}, "notes_on_the_results": {"notes": ["The parameters are for atoms at rest. Velocities are for the γ ray of 73 keV. The splitting has the sign of eQVzz, for the ground level's tabulated quadrupole moment Q of +751 mb (Stone, IAEA, INDC(NDS)-0833, 2021).", "At Ir the asymmetry is so near 1 that the quadrupole splitting and Vzz have no sign.", "At Ir the calculation gives a contact hyperfine field of size 2.3 T.", "By Löwdin's projections in the DFT code, Ir's d orbitals hold 8.19 electrons, and dxy + dx²−y² − (dxz + dyz)/2 − dz² is +0.07, with z along the axis of Vzz. These counts move charge from anions to cations, so they compare only between sites with like neighbours, and to about 0.03 electron. A positive imbalance makes Vzz more positive, but uneven p orbitals, which aren't counted, often outweigh it.", "The isomer shift is against Ir metal, from the density at the nucleus by a straight line that is fitted to the measured shifts of 7 sites. So few sites make the known error itself unsure, and five of them are complex ions, which we calculated in salts of our own choice.", "The remaining notes are on the crystal's structure and ground state.", "The magnetic order is undecided, since the lowest states are too close to rank with confidence."]}, "run_times": {"this_property": ["r²SCAN single point with electric field gradients (22 atoms, 576 k-points, spin-polarised): 57 s on 16 vCPUs (Intel Xeon).", "r²SCAN single point with electric field gradients on a coarser k-mesh as a check (22 atoms, 288 k-points, spin-polarised): 28 s on 16 vCPUs (Intel Xeon).", "r²SCAN single point (22 atoms, 288 k-points, spin-polarised): 45 s on 16 vCPUs (AMD EPYC).", "Together these used 35 vCPU-minutes."]}}